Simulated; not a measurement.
{"material": "amorphous SiO₂/largely crystalline HfO₂ with an oxide layer of 75% Sm and 25% Ta", "family": "dipole layers between amorphous silica and largely crystalline hafnia", "design": {"dopant": "Sm", "codopant": "Ta", "share": 25}, "added_cations_1e14_per_cm2": {"Sm": 5.44, "Ta": 1.81}, "method": "Learned potentials made this structure. NEP89 quenched the two films, and PET-MAD relaxed them, and then, with every mass set to 25 u, melted the middle of the stack at 5000 K, held it at 3200 K for 4.5 ps, cooled it to 1400 K in 9 ps and then to 100 K, and relaxed it. r²SCAN in our DFT code at 500 eV (PAW, Γ point, dipole correction) then relaxed it for up to 12 steps, towards 0.12 eV/Å. Atoms tagged 0 stayed where the potentials put them, and those tagged 2 moved as one body. The undoped stacks' and crystalline oxides' values were calculated beforehand in our DFT code, with the same PAW files. A threshold shift is the vacuum step of a blank, which is the same stack with a layer of HfO₂, less this stack's. The learned potential is poor for open 4f shells, so it melted Y in place of Sm, and only the DFT relaxation tells the two apart. There Sm is trivalent, with its 4f electrons held in the core, so their levels are left out of the gap.", "check_against_measurements": "This method missed its check: for six elements, differences between mean shifts were 0.32 V off, where 0.25 was allowed and predicting no change gives 0.44. That supports a large change's direction, and not its size. The other quantities are unchecked. No measured shift was compared for Sm.", "limits": "There is no silicon channel, gate metal or fixed charge, and the layer was put at the interface by hand. The potentials have no explicit long-range electrostatics. PET-MAD's energies favour large dipoles more than r²SCAN's do, so it probably exaggerates differences between layers. The slab's free faces can set its gap. The melt's height is fixed by an assumed volume for each oxide, which the added thickness mostly repeats.", "note": "This is one small glass. Its step scatters from glass to glass by 0.6 to 1.2 V, depending on the layer, so only the mean of many is a prediction. A state's shares are as our DFT code divides it among the atoms, and another division would give other shares.", "caution": "Some of these results are doubtful; see the notes after them.", "zero_of_the_shifts": "The blank only adds HfO₂ to HfO₂, which should shift nothing, yet its vacuum step lies 0.26 ± 0.05 V from that of the stack with no layer, for an unknown cause. So the zero of these shifts is unsure by about that much, and those from the blank were mostly more negative than the measured ones.", "threshold_shift_of_all_cells_V": {"mean": -0.351, "standard_error": 0.07, "cells": 128, "mean_from_the_stack_with_no_layer": -0.087}, "r2SCAN": {"vacuum_step_hafnia_less_silica_eV": -1.776, "slab_gap_eV": 3.274, "highest_filled_state_shares": {"Si": 0.04, "O": 0.95, "Hf": 0.01, "Sm": 0.0, "Ta": 0.0}, "lowest_empty_state_shares": {"Si": 0.0, "O": 0.41, "Hf": 0.59, "Sm": 0.0, "Ta": 0.0}, "threshold_shift_V": 0.616, "largest_force_left_eV_per_angstrom": 0.073, "dopants": {"Sm": {"effective_coordination_number": 5.59, "oxygen_bond_angstrom": 2.354, "share_of_its_oxygens_on_Si": 0.38, "share_of_its_oxygens_on_Hf": 0.62}, "Ta": {"effective_coordination_number": 5.03, "oxygen_bond_angstrom": 1.956, "share_of_its_oxygens_on_Si": 0.33, "share_of_its_oxygens_on_Hf": 0.33}}, "Si_O_Si_bridges": 42, "oxygens_on_one_Si": 12, "O_O_bonds": 0}, "structure_from_the_learned_potentials": {"cell_angstrom": [10.5, 10.5, 30.0], "elements": "Si Si O O Si O Si O Si Si O O O O O O Si O O Si O O Si O O O O O Si O O O O Si O O Si Si O O Si O Si Si O O Si Si O O O O O O Si O O O O O O O Si O O Si O Si Si O O Si O O O O O O Hf O Hf O O O Hf O O O O O O O Hf O O Hf O O O Hf O Hf Hf Hf Hf O Hf O Hf Hf O Hf O O O O O Hf O O Hf Hf O O Hf Hf O O O O O O O O O Hf Hf O O O Hf O Hf Hf O O Sm Sm O Sm Ta Sm Ta O O O O O O O O Sm O O O Sm", "tags": "0101000011100001110111100100111111100110000111000101011000111001111011102221111221112111112212221111212212212112212121122121211112111222112111121111111111111111111111", "positions_angstrom": [[4.026, 0.804, 6.327], [8.761, 4.736, 10.568], [7.85, 9.579, 5.481], [8.122, 6.103, 9.972], [6.425, 9.243, 6.239], [7.815, 1.216, 8.695], [9.622, 6.257, 6.156], [5.628, 2.714, 8.975], [4.664, 7.39, 11.143], [1.996, 1.289, 11.577], [8.683, 4.64, 12.124], [0.784, 2.546, 5.636], [5.471, 4.987, 5.688], [0.204, 5.222, 5.456], [9.85, 6.064, 7.775], [5.851, 7.41, 10.02], [7.088, 2.361, 9.593], [1.046, 7.965, 11.302], [6.724, 6.075, 7.748], [6.625, 6.165, 9.358], [10.419, 4.672, 10.081], [3.307, 3.939, 10.201], [10.331, 2.15, 13.111], [9.876, 7.841, 5.81], [8.093, 5.905, 5.647], [5.354, 8.205, 12.363], [2.8, 4.302, 5.576], [1.184, 4.244, 7.649], [3.362, 6.074, 13.481], [6.85, 1.99, 11.141], [1.458, 6.567, 9.161], [2.302, 1.454, 9.97], [4.83, 0.508, 13.659], [4.605, 3.968, 9.297], [5.704, 4.975, 9.933], [3.598, 0.368, 7.861], [8.024, 10.09, 8.605], [1.879, 8.027, 9.893], [4.005, 6.089, 11.965], [4.524, 2.376, 6.171], [1.084, 0.961, 5.94], [5.212, 10.276, 5.855], [9.383, 9.387, 6.051], [8.355, 9.518, 11.802], [8.72, 2.264, 13.161], [1.752, 9.486, 9.172], [1.238, 4.073, 6.037], [2.177, 0.593, 8.65], [4.113, 4.438, 7.828], [9.792, 4.671, 15.49], [6.049, 7.687, 5.84], [3.444, 7.987, 10.303], [2.629, 0.649, 5.459], [8.162, 9.596, 10.169], [7.234, 1.71, 12.678], [6.734, 9.429, 7.841], [9.28, 9.691, 7.656], [1.032, 0.646, 7.527], [8.165, 3.566, 9.606], [0.458, 1.942, 11.597], [2.002, 10.267, 12.071], [10.432, 10.447, 5.358], [4.257, 4.004, 6.271], [7.469, 0.099, 12.667], [3.71, 4.75, 14.358], [0.883, 9.124, 12.444], [9.911, 9.752, 12.158], [0.467, 5.274, 8.669], [6.604, 7.66, 13.291], [6.679, 6.117, 13.632], [1.133, 8.604, 13.957], [6.55, 6.152, 6.154], [5.561, 9.834, 23.83], [8.027, 8.415, 22.487], [3.011, 9.958, 23.943], [6.394, 4.685, 19.154], [1.917, 3.073, 20.168], [7.423, 2.619, 20.941], [5.599, 1.465, 19.944], [0.034, 9.985, 23.986], [9.863, 1.411, 23.633], [0.805, 9.442, 16.484], [0.305, 8.261, 21.968], [2.417, 8.328, 18.293], [9.63, 4.748, 23.5], [3.292, 4.96, 18.261], [7.49, 10.255, 20.39], [7.888, 6.654, 20.533], [4.37, 2.75, 16.725], [0.269, 4.884, 21.873], [3.122, 6.615, 23.871], [8.051, 4.563, 22.316], [2.638, 2.951, 18.329], [0.626, 3.074, 23.78], [8.496, 6.44, 23.961], [6.782, 10.019, 22.26], [10.327, 7.973, 18.979], [1.846, 1.077, 17.879], [5.407, 5.202, 21.761], [9.575, 3.624, 17.238], [5.59, 1.359, 22.024], [3.652, 8.581, 19.926], [4.266, 8.297, 23.382], [1.956, 3.07, 22.254], [1.225, 0.942, 15.829], [2.778, 8.324, 21.967], [1.667, 10.021, 22.337], [9.502, 10.452, 18.971], [4.318, 1.111, 23.634], [8.925, 1.361, 20.378], [9.351, 2.908, 19.271], [9.688, 8.09, 23.538], [0.436, 6.5, 23.842], [5.346, 8.453, 21.645], [2.856, 4.862, 22.027], [6.884, 1.708, 18.478], [5.843, 1.801, 24.642], [4.318, 5.344, 19.884], [4.622, 10.298, 19.61], [8.713, 3.02, 24.342], [6.992, 6.389, 22.444], [8.163, 4.58, 20.02], [8.101, 0.93, 22.912], [9.254, 5.258, 18.478], [4.385, 4.998, 23.536], [1.288, 4.599, 15.075], [7.546, 8.586, 17.853], [1.898, 9.91, 20.318], [2.059, 2.735, 15.387], [3.542, 3.075, 23.705], [0.018, 1.237, 21.77], [0.47, 3.598, 13.451], [2.588, 6.559, 20.257], [5.614, 6.827, 23.818], [2.796, 1.206, 22.113], [1.749, 6.525, 22.273], [6.008, 3.592, 17.388], [9.939, 1.634, 16.661], [6.074, 4.354, 24.322], [2.852, 2.347, 12.433], [0.974, 9.755, 18.547], [2.946, 10.315, 15.288], [8.491, 8.423, 19.508], [6.903, 2.868, 23.402], [0.303, 0.973, 14.072], [1.631, 6.577, 16.106], [7.992, 0.586, 17.046], [4.146, 2.559, 14.369], [1.086, 4.088, 17.362], [7.836, 4.423, 14.155], [2.251, 8.328, 15.559], [5.875, 7.281, 17.018], [4.957, 9.838, 15.031], [6.171, 5.285, 16.418], [1.758, 5.715, 13.281], [7.713, 3.047, 16.434], [4.123, 8.427, 16.339], [6.03, 0.274, 16.156], [7.94, 8.11, 12.47], [3.465, 7.513, 14.181], [4.484, 3.008, 19.466], [1.294, 6.244, 18.363], [4.937, 7.12, 19.137], [6.35, 8.456, 14.728], [6.36, 2.678, 13.654], [1.757, 4.249, 11.605]]}, "structure_after_r2SCAN": {"cell_angstrom": [10.5, 10.5, 30.0], "elements": "Si Si O O Si O Si O Si Si O O O O O O Si O O Si O O Si O O O O O Si O O O O Si O O Si Si O O Si O Si Si O O Si Si O O O O O O Si O O O O O O O Si O O Si O Si Si O O Si O O O O O O Hf O Hf O O O Hf O O O O O O O Hf O O Hf O O O Hf O Hf Hf Hf Hf O Hf O Hf Hf O Hf O O O O O Hf O O Hf Hf O O Hf Hf O O O O O O O O O Hf Hf O O O Hf O Hf Hf O O Sm Sm O Sm Ta Sm Ta O O O O O O O O Sm O O O Sm", "tags": "0101000011100001110111100100111111100110000111000101011000111001111011102221111221112111112212221111212212212112212121122121211112111222112111121111111111111111111111", "positions_angstrom": [[4.026, 0.804, 6.327], [8.747, 4.737, 10.522], [7.85, 9.579, 5.481], [8.128, 6.128, 9.965], [6.425, 9.243, 6.239], [7.815, 1.216, 8.695], [9.622, 6.257, 6.156], [5.628, 2.714, 8.975], [4.654, 7.443, 11.089], [1.975, 1.322, 11.529], [8.705, 4.605, 12.073], [0.784, 2.546, 5.636], [5.471, 4.987, 5.688], [0.204, 5.222, 5.456], [9.85, 6.064, 7.775], [5.86, 7.432, 9.995], [7.097, 2.374, 9.561], [1.099, 7.967, 11.312], [6.724, 6.075, 7.748], [6.633, 6.181, 9.349], [10.393, 4.658, 10.046], [3.357, 3.916, 10.195], [10.361, 2.194, 13.07], [9.876, 7.841, 5.81], [8.093, 5.905, 5.647], [5.337, 8.277, 12.306], [2.8, 4.302, 5.576], [1.184, 4.244, 7.649], [3.323, 6.176, 13.441], [6.908, 2.005, 11.113], [1.461, 6.547, 9.196], [2.298, 1.488, 9.939], [4.81, 0.427, 13.426], [4.636, 3.975, 9.285], [5.72, 4.99, 9.937], [3.598, 0.368, 7.861], [8.024, 10.09, 8.605], [1.88, 8.042, 9.877], [3.938, 6.166, 11.914], [4.524, 2.376, 6.171], [1.084, 0.961, 5.94], [5.212, 10.276, 5.855], [9.383, 9.387, 6.051], [8.385, 9.505, 11.772], [8.755, 2.256, 13.17], [1.723, 9.5, 9.173], [1.238, 4.073, 6.037], [2.177, 0.593, 8.65], [4.113, 4.438, 7.828], [9.846, 4.776, 15.466], [6.049, 7.687, 5.84], [3.459, 8.023, 10.211], [2.629, 0.649, 5.459], [8.188, 9.588, 10.152], [7.29, 1.705, 12.635], [6.734, 9.429, 7.841], [9.28, 9.691, 7.656], [1.032, 0.646, 7.527], [8.148, 3.598, 9.53], [0.436, 1.972, 11.546], [2.002, 10.302, 12.022], [10.432, 10.447, 5.358], [4.257, 4.004, 6.271], [7.512, 0.094, 12.636], [3.625, 4.824, 14.302], [0.917, 9.146, 12.43], [9.933, 9.731, 12.15], [0.467, 5.274, 8.669], [6.587, 7.671, 13.195], [6.541, 6.121, 13.468], [1.181, 8.668, 13.953], [6.55, 6.152, 6.154], [5.693, 9.95, 23.682], [8.159, 8.53, 22.339], [3.144, 10.073, 23.795], [6.492, 4.822, 18.938], [2.12, 3.243, 20.023], [7.509, 2.756, 20.791], [5.675, 1.495, 19.798], [0.166, 10.101, 23.838], [9.995, 1.527, 23.485], [0.819, 9.524, 16.413], [0.434, 8.363, 21.827], [2.454, 8.427, 18.137], [9.762, 4.864, 23.352], [3.435, 5.045, 18.074], [7.502, 10.407, 20.228], [7.971, 6.76, 20.386], [4.41, 2.755, 16.692], [0.402, 5.005, 21.727], [3.255, 6.731, 23.723], [8.183, 4.678, 22.168], [2.757, 3.019, 18.126], [0.759, 3.19, 23.632], [8.628, 6.556, 23.813], [6.915, 10.135, 22.112], [10.347, 8.096, 18.888], [1.902, 1.149, 17.804], [5.545, 5.289, 21.612], [9.647, 3.658, 17.135], [5.723, 1.474, 21.876], [3.723, 8.639, 19.748], [4.398, 8.413, 23.233], [2.088, 3.186, 22.106], [1.29, 1.0, 15.745], [2.911, 8.44, 21.819], [1.8, 10.136, 22.189], [9.564, 10.54, 18.91], [4.45, 1.227, 23.486], [9.01, 1.487, 20.258], [9.442, 3.015, 19.166], [9.82, 8.206, 23.39], [0.568, 6.616, 23.694], [5.489, 8.574, 21.512], [2.988, 4.978, 21.878], [6.951, 1.765, 18.332], [5.976, 1.917, 24.494], [4.343, 5.375, 19.759], [4.679, 10.361, 19.426], [8.846, 3.136, 24.194], [7.124, 6.505, 22.295], [8.215, 4.691, 19.883], [8.234, 1.046, 22.764], [9.365, 5.346, 18.377], [4.518, 5.114, 23.387], [1.345, 4.666, 15.018], [7.623, 8.667, 17.713], [1.986, 10.003, 20.191], [2.109, 2.792, 15.39], [3.674, 3.191, 23.556], [0.136, 1.385, 21.622], [0.5, 3.629, 13.446], [2.656, 6.649, 20.122], [5.747, 6.943, 23.669], [2.928, 1.322, 21.964], [1.882, 6.64, 22.124], [6.078, 3.583, 17.306], [10.032, 1.697, 16.578], [6.206, 4.469, 24.174], [2.814, 2.374, 12.4], [1.019, 9.858, 18.455], [3.007, 10.389, 15.227], [8.526, 8.556, 19.386], [7.035, 2.984, 23.254], [0.368, 1.006, 14.002], [1.66, 6.643, 16.042], [8.042, 0.582, 16.814], [4.181, 2.522, 14.272], [1.155, 4.129, 17.282], [7.818, 4.471, 14.178], [2.289, 8.389, 15.562], [5.948, 7.228, 16.878], [4.961, 9.826, 14.841], [6.283, 5.178, 16.154], [1.705, 5.868, 13.284], [7.804, 3.05, 16.344], [4.176, 8.467, 16.263], [5.984, 0.385, 15.904], [7.946, 8.092, 12.413], [3.505, 7.611, 14.131], [4.64, 3.094, 19.311], [1.233, 6.267, 18.304], [4.992, 7.171, 19.048], [6.408, 8.452, 14.652], [6.397, 2.637, 13.616], [1.756, 4.378, 11.544]]}, "notes_on_the_results": {"known_limit": "Where our DFT code holds a lanthanide's 4f shell in the core, it uses pslibrary's PAW files with an added f projector. That projector was set by agreement with VASP, so a repeat in VASP isn't wholly independent. "}, "run_times": ["melt and quench of 2 cells with the learned potential PET-MAD, 64 runs (166 atoms): 3,091 to 5,809 s each on 4 vCPUs (AMD EPYC, Intel Xeon).", "r²SCAN relaxation in our DFT code, 128 runs (166 atoms): 147 to 1,119 s each on 16 vCPUs (AMD EPYC, Intel Xeon).", "HSE06 single point in our DFT code, 4 runs (166 atoms): 480 to 665 s each on 16 vCPUs (AMD EPYC)."]}